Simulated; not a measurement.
{"formula": "Ni4Si", "space_group": "I4/m", "property": "plasma frequency and Fermi velocity", "method": {"name": "r²SCAN", "program": "The DFT code and BoltzTraP2 26.3.1", "known_error": "In our tests on 28 metals, its plasma frequencies missed the measured ones by 13% in the median and were mostly too high, most of all in the magnets Fe and FeSn, at 1.7 and 2.6 times the measured."}, "notes": ["BoltzTraP2 interpolated the bands from 1352 irreducible k-points. The sums over the Fermi surface are at 300 K, without spin–orbit coupling. The plasma frequency is Drude's, unscreened. All electrons are taken to have one mean free path λ, which isn't calculated. Correlations that make electrons heavier are left out."], "caution": "The crystal's structure or ground state is in some doubt; see the notes after the results.", "structure": {"cell": {"a": 5.425, "c": 3.542}, "sites": [["Ni", "8h", 0.1995, 0.3971, 0], ["Si", "2a", 0, 0, 0]], "relaxed_in": "r²SCAN", "starting_structure": "a calculated one from the Alexandria database"}, "values": {"plasma_frequency_eV": 4.49, "rms_fermi_velocity_1e5_m_per_s": 3.06, "resistivity_times_mean_free_path_1e-16_ohm_m2": 8.15, "lowest_plasma_frequency_eV": 4.14, "highest_plasma_frequency_eV": 4.65, "resistivity_times_mean_free_path_along_best_axis_1e-16_ohm_m2": 7.85, "resistivity_times_mean_free_path_along_worst_axis_1e-16_ohm_m2": 8.84}, "ground_state": {"method": "r²SCAN", "program": "dft", "energy_above_hull_meV_per_atom": 57, "magnetic_order": "none", "kind_of_order_is_decided_in_this_method": false}, "notes_on_the_results": {"notes": ["The plasma frequency is 4.65 eV in the ab plane and 4.14 along c, with a root mean square of 4.49. On their own k-mesh, these sums have 0.86 states per eV and atom at the Fermi level.", "The resistivity times λ is 7.85 × 10⁻¹⁶ Ω m² in the ab plane and 8.84 along c, with a harmonic mean of 8.15.", "The remaining notes are on the crystal's structure and ground state.", "The magnetic order is undecided, since the lowest states are too close to rank with confidence."]}, "run_times": {"this_property": ["r²SCAN single point with band energies, 4 runs (5 atoms, 864 k-points): from 13 s (bands at 181 k-points) to 19 s (bands at 537 k-points) on 4 vCPUs (AMD EPYC), summing to 59 s.", "r²SCAN single point with band energies (5 atoms, 864 k-points, bands at 1,352 k-points): 10 s on 16 vCPUs (AMD EPYC).", "BoltzTraP2, band interpolation and Boltzmann transport, 3 runs (5 atoms, 6 bands): from 13 s (181 irreducible k-points) to 14 s (1,352 irreducible k-points) on 4 vCPUs (AMD EPYC), summing to 40 s.", "Together these used 9.3 vCPU-minutes."]}}